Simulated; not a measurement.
{"film": "Ru", "face": "Ru(10-15)", "precursor": "Ru(Me-amd)2(CO)2", "co_reactants": ["O3"], "abbreviations": {"HMe-amd": "N,N'-dimethylacetamidine, C4H10N2", "Me-amd": "N,N'-dimethylacetamidinate, C4H9N2"}, "about": "A calculated cycle of thermal atomic layer deposition (ALD), in growth on one face of the film itself, so it says nothing of nucleation on another material. Its values are calculated, and use a measurement only where they say so. The precursor and the process may never have been tried, and volatility wasn't calculated. * marks an adsorbed species, (g) a gas and (s) a solid. Formulas show which atoms are joined, and no multiple bonds.", "caveat": "In rev-vdW-DF2's tests of this slab with Cl, CO and an adatom, a finer k-mesh than the energies' moved an energy of adsorption by up to 0.01 eV (0.6%), a wider cell (where the site was the same) by 0.01 eV (0.6%), and more held layers by 0.13 eV (7.0%), where the percentages are of those energies' mean size.", "series": ["Thermal ALD on Ru(10-15) with O3, in which the metal's precursor changes", "Thermal ALD on Ru(10-15) from Ru(Me-amd)2(CO)2, in which the co-reactant changes", "Thermal ALD from Ru(Me-amd)2(CO)2 and O3, in which the film or its face changes"], "conditions": "Ru(Me-amd)2(CO)2 at 10 Pa for 2 s, then O3 at 100 Pa for 10 s, each followed by 5 s in vacuum.", "method": {"slab": "The slab was cut from the crystal at rev-vdW-DF2's lattice (a = 2.711, c = 4.276 Å), and is 7.2 Å thick, with its lowest 50% of atoms held. It has narrow (0001) terraces, between steps of both close-packed sorts.", "dft": "Plane-wave PAW DFT in our DFT code. Each adsorbed fragment and each step was calculated alone on a slab about 11 to 14 Å wide. Learned potentials proposed poses and paths, and rev-vdW-DF2 gave the structures and the adsorbates' harmonic vibrations. r²SCAN+rVV10, optB88-vdW and RPBE are single points on those. optB88-vdW is close kin to rev-vdW-DF2, so their agreement shows little. RPBE has no dispersion, and can leave a molecule unbound on those structures, which acts as a false barrier to its landing, so its kinetics means little for bulky precursors.", "network": "The steps were listed by rule: the loss of each ligand, the scissions of small fragments, chosen transfers of H and of ligands, and the ways to volatile products. A step outside that list may be faster. A metal complex or silane that any of our cycles doses is taken only in the pose in which it lands, even where a step makes it on the face. Some have a form that is lower by 0.2 to about 2 eV, so such a step can be far too slow. A larger ligand breaks down only by the one or two routes that a rough search with the learned potential PET-MAD found easiest, and takes H in one order. That choice matters: for one Ru precursor, adding other cycles' carbon fragments cut the growth 7 to 600 times, and the precursor's own deposition thousands of times.", "rates": "Harmonic transition-state theory, on the adsorbates' own modes less a saddle's lowest, with those under 50 cm⁻¹ raised to that, and ideal gases with their full entropy. There's no tunnelling, and equivalent paths count once. Diffusion and a molecule's landing in its adsorbed state are assumed to have no barrier. An atom joins or leaves a solid, with no barrier, as a bare adatom. On a flat face a lone one usually lies well above the solid, so the last ligand may leave more easily at a real step or island. A metal atom can also do so with one of the face's O, as at a kink, and in a further run with one halogen. Either can give etching, which may or may not be real. Where DFT's layers of a compound film's own elements, or of Al or Zn, gather into islands, atoms also pass straight between those and the solids, which can speed etching as well as growth, though a step's values are a lone adatom's. Other atoms first have to leave theirs.", "simulation": "Our own mean-field rate equations, with 15 sites a nm² and nothing fitted to measurements, ran from the clean face for up to 100 cycles. Residues can go on building up for thousands, so even a growth that isn't marked as still changing may later fall, or stop. By-products never return, one with a metal, Si or B but no C or H leaves no faster than its vapour pressure in that functional allows (where it isn't also a reactant, and the calculated solids and 100 Pa of O2 can make it up; RPBE's is often many powers of ten above the others', and can give false etching), and the face keeps its structure. In a cycle, residues stay on top and block the face, and a solid that their chemical potentials favour is only noted. The precursor was also run by itself, on the steps that all its cycles on this face share, and once more with its metal's carbides, nitrides, oxides and phosphides free to grow and one atomic layer of the film within reach. Any carbon of its own can also become graphite, with no barrier, in a third such run, and in no other. In those three its own O, and its N except on a nitride, are crowded as its other fragments are. No other solid has a surface of its own, so the model can miss the growth of an oxide that ends a real window. The cycles ended sooner only where they repeated exactly, or were very slow to integrate. Any others are marked as still changing if their deposit varied by over 5% plus 0.005 atoms a nm² in the last 30, unless they swing. A swing's mean can depend on the time steps. Bare foreign adatoms that are under 1e-20 a site name no solid, unless the face also holds islands of them, or bare carbon chains.", "crowding": "A fragment's binding weakens as in DFT's layers of it, or of one with the same two or more atoms other than H, and steeply beyond the densest, which a small cell can make too sharp for a large ligand. Any other, and NH3, is raised by the layer's spreading pressure times its van der Waals footprint, and if it's volatile by at most its binding. Any attraction in DFT's layers is left out, unless single atoms gather into islands. A gas with a calculated vapour pressure counts as volatile above 1e-4 Pa, a sharp switch that can itself start or stop the growth. Only this cycle's own layers lend their curves, so another cycle on this face may crowd the same fragment differently. A molecule that may lie on top of the layer takes almost no room, so one that evaporates slowly can pile up past a layer. A metal complex's saddle is raised as its reactants are, and any other by the mean of its two sides. There are no hydrogen bonds between unlike species, so NH3 and H2O are hindered too much. In 5678 of our rev-vdW-DF2 calculations of a fragment or a saddle in a layer of another, made after this rule was chosen, the mean rise was 0.52 eV, and 0.80 eV by this rule, whose mean error was 0.50 eV (77% of the rises' mean size). 40% of those layers were of O, CO, Cl or F, and 75% on pure metals. A full layer can jam, since a step's products need their whole size in it, which can give a false lack of growth. Growth can be very sensitive to those sizes: making one residue 7% smaller cut one cycle's a hundredfold, and giving fragments that differ only in H their own sizes, in place of one, moved some onsets by over 200 K, in several functionals alike. The model also assumes that H crowds only H, that bare metal atoms crowd only each other, that a co-reactant's own O, N, halogen, Si, B, Al or Zn species crowd only each other (but for O beside a halide or oxide precursor), and that all the rest crowd each other. In DFT's layers those groups do crowd each other. The assumption stands in for a real layer's defects and for reactions on top of it, so the groups' amounts can add up to more than a real face holds. One further run has a single group. Where a layer was calculated in two cells, and its lone fragment binds more strongly in the wider one than in the narrower, that gain is left out, as is any smaller repulsion. Here an adsorbed metal atom with two or more O and nothing else is crowded as those O are, since by its footprint it would take the place of a layer of O. DFT's few cells of such oxides among O crowd them less than that, so their escape may be underestimated."}, "checks_against_measurements": ["This model missed our pass mark against published processes (70% of each outcome right, and temperatures within 50 K, better than guessing their median and 75% in order). So did an earlier version, whose cases guided its changes. It ran at its own doses, on flat faces, and is fitted to no case, but wasn't built blind to any. Growth counted, self-limited or not, at any temperature that the paper tried, unless one foreign solid stayed favoured. The figures are rev-vdW-DF2's. Its new cases are too few for a pass. Of 6 processes that grew the metal, it grew it in 3, but all of those are just old cases with one more dose. In 6 that grew an oxide or a nitride, it grew no metal, but nothing else either. For 7 precursors, its temperatures of decomposition were a mean 219 K from the published ones (42% of the absolute temperature; +162 K with its sign), or 120 K (23%; +40 K) if their carbon can become graphite, against 85 K for guessing their median. Many of the published ones are only upper bounds, and one is disputed. On the old cases, which are no test of the changes, it grew the metal in 19 of the 24 that did (RPBE in 4, and rev-vdW-DF2 in 2 if every adsorbate crowds every other), and wrongly in 3 of the 11 that didn't. It was off by 78 K (16%; +58 K) in 18 lowest reported temperatures of growth, against 47 K for guessing, and by 267 K (50%; +255 K) in 8 of decomposition, or 126 K (24%; +37 K) with graphite, against 86 K. Temperatures outside 50 to 650 °C count as those ends, and without graphite 9 of the 15 precursors didn't decompose below 650 °C. Most of the processes that grew the metal burn the ligands of Ru, Rh or Ir, and none confirms the model's growth from a chloride, or of a silicide or an aluminide.", "Against the tabulated enthalpies of 26 whole reactions of 12 precursors (halides, carbonyls and RuO₄), for each molecule of precursor, the mean absolute error was 1.57 eV (47% of the mean size) in rev-vdW-DF2, 1.59 (47%) in r²SCAN+rVV10, 1.94 (57%) in optB88-vdW and 1.76 (52%) in RPBE. Every one was too far uphill in every method, so the methods' spread doesn't show this error. VASP repeated three of them in all but RPBE, and was a further 0.05 to 0.36 eV uphill (2% to 13% of the error). In rev-vdW-DF2, 93 differences between them of over 0.3 eV (5.1 on average) were 15% off, and 95% had the right sign. So rev-vdW-DF2 missed our pass mark (0.5 eV and 15%). For 3 that burn two precursors' ligands, the mean absolute error was 5.53 eV (8.9% of the mean size) in rev-vdW-DF2, 4.46 (7.1%) in r²SCAN+rVV10, 5.67 (9.1%) in optB88-vdW and 4.88 (7.8%) in RPBE. So rev-vdW-DF2 missed our pass mark (the same).", "Against 15 barriers of small molecules on Ru, Rh, Ir and NiAl, derived from measurements (three are those of functionals that match molecular beams, one of them RPBE), the mean absolute error was 0.41 eV (46% of the mean size) in rev-vdW-DF2, 0.50 (55%) in r²SCAN+rVV10, 0.35 (39%) in optB88-vdW and 0.16 (18%) in RPBE. On average rev-vdW-DF2 put the 7 from the gas 0.56 eV (77%) too low, the 5 splittings on the surface 0.29 eV (31%) too low and the 3 recombinations 0.28 eV (22%) too high. In rev-vdW-DF2, 29 differences between them of over 0.2 eV (0.87 on average) were 58% off, and 86% had the right sign. So rev-vdW-DF2 missed our pass mark (0.2 eV and 25%, with differences under 50% off and 85% right in sign). RPBE met it. Trends between faces are barely tested. No measured case had a halogen, a precursor or a large ligand, or was on Mo or a silicide.", "Against 9 binding energies of H, O and small molecules on Ru, Rh and Ir, derived from measurements, the mean absolute error was 0.33 eV (29% of the mean size) in rev-vdW-DF2, 0.49 (43%) in r²SCAN+rVV10, 0.33 (29%) in optB88-vdW and 0.29 (25%) in RPBE. In rev-vdW-DF2, all of them were too strong. RPBE's error is mostly that of NH₃ and two alkanes, which it binds too weakly or not at all. In rev-vdW-DF2, 7 differences between them of over 0.2 eV (0.61 on average) were 25% off, and 100% had the right sign. So rev-vdW-DF2 missed our pass mark (0.2 eV and 25%, with differences under 50% off and 85% right in sign). Trends between faces are barely tested. No measured case had a halogen, a precursor or a large ligand, or was on Mo or a compound."], "this_network": {"fragments": 97, "steps": {"with a saddle": 181, "with no saddle on their lowest proposed path": 3, "with an estimated top": 3}, "layers": 17}, "how_steps_are_given": "Each functional's list is the reaction energy and the barrier (electronic, in eV), and log10 of the rate constant per second at 200, 300 and 400 °C. All are for the bare face, and count from reactants that lie apart, so crowding changes them. A rate is the constant times each reactant's coverage, and a landing's is for one site at its dose's pressure. The bonds and the prefactor are rev-vdW-DF2's, and the prefactor goes with the electronic barrier at 300 °C. The lists of fastest steps rank only scissions, chosen transfers and desorption, and not additions or most other reverse steps, which may be faster.", "cycle": {"simulation": "rev-vdW-DF2's at 325 °C", "outcome": "self-limited growth", "its last cycle's balance for each Ru atom, to two figures, without traces but with side reactions, which an endless supply of gas can make huge": "Ru(Me-amd)2(CO)2(g) + 980000 O3(g) → Ru(s) + 1.3 CH3NC(CH3)NCH2(g) + 1.3 CO2(g) + 1.3 HCN(g) + 2.1 CO(g) + 2.9 H2(g) + 1.5e+06 O2(g) + 0.15 H2O(g)", "doubt": "For its gases to leave at 325 °C, the model's crowding has to weaken their binding: CH3NC(CH3)NCH2's by at least 1.3 eV. On a real face they may stay, or react in another way.", "route": "One closed route along that cycle's net flows, for one unit of Ru. Others run beside it, so its net reaction needn't be the balance. On balance this route takes up no O3.", "net": {"reaction": "Ru(Me-amd)2(CO)2(g) → Ru(s) + 2 CH3NC(CH3)NCH2(g) + 2 CO(g) + H2(g)", "electronic energy, and free energy at 200, 300 and 400 °C with each gas at 1 bar, in eV": {"rev-vdW-DF2": [4.64, 1.37, 0.79, 0.21], "r²SCAN+rVV10": [5.06, 1.79, 1.21, 0.63], "optB88-vdW": [4.64, 1.37, 0.79, 0.21], "RPBE": [3.76, 0.49, -0.09, -0.67]}, "agreement": "The functionals disagree on the sign at 300 °C, where they differ by up to 1.30 eV, or 181% of its mean size.", "by_other_methods": {"about": "Enthalpy at 298 K, partly from measurement. The gases and the solid's free atoms are in each method, in Gaussians, with rev-vdW-DF2's vibrations. The atoms condense by their elements' measured enthalpies of sublimation (CRC Handbook, 2000), and a compound forms from its elements in rev-vdW-DF2. It has no spin–orbit coupling, whose lowering of a heavy atom would put deposition further downhill. No rate or simulation uses it. Against the tabulated enthalpies of 12 reductions of gaseous halides and oxides by H₂, the mean absolute error was 0.46 eV (20% of the mean size) in ωB97M-V, 0.55 (23%) in ωB97M(2) and 0.35 (15%) in CCSD(T). So ωB97M-V missed our pass mark (0.5 eV and 15%). On the 26 reactions by which the slabs' methods were checked, the mean absolute error was 0.72 eV (21% of the mean size) in ωB97M-V, 0.85 (25%) in ωB97M(2) and 0.32 (9.4%) in CCSD(T). On the 3 that burn ligands, the mean absolute error was 1.68 eV (2.7% of the mean size) in ωB97M-V, 1.68 (2.7%) in ωB97M(2) and 0.32 (2.1%) in CCSD(T) (on the 1 that gave a value). No scored case had Rh or Ir.", "enthalpy_at_25_°C_eV": {"CCSD(T)": 3.5, "ωB97M-V": 3.1, "ωB97M(2)": 3.92}}}, "doses": [{"dose": "Ru(Me-amd)2(CO)2", "sum": "Ru(Me-amd)2(CO)2(g) → Ru(s) + 2 CH3NC(CH3)NCH2(g) + 2 CO(g) + H2(g)", "steps": [{"step": "Ru(Me-amd)2(CO)2(g) → Ru(Me-amd)2(CO)2*", "rev-vdW-DF2": [-5.67, 0.0, 3.6, 3.6, 3.6], "r²SCAN+rVV10": [-6.44, 0.0, 3.6, 3.6, 3.6], "optB88-vdW": [-5.54, 0.0, 3.6, 3.6, 3.6], "RPBE": [-1.88, 0.0, 3.6, 3.6, 3.6]}, {"step": "Ru(Me-amd)2(CO)2* → Ru(Me-amd)(CO)2* + Me-amd*", "rev-vdW-DF2": [-1.55, 0.14, 11.5, 11.8, 12.0], "r²SCAN+rVV10": [-1.64, 0.12, 11.8, 12.0, 12.2], "optB88-vdW": [-1.56, 0.08, 12.2, 12.4, 12.5], "RPBE": [-2.07, 0.04, 12.5, 12.6, 12.7], "bonds_at_the_saddle": "Ru–N 2.56 Å", "log10_prefactor": 13.0}, {"step": "Ru(Me-amd)(CO)2* → Ru(Me-amd)(CO)* + CO*", "rev-vdW-DF2": [-0.17, 0.08, 12.0, 12.2, 12.3], "r²SCAN+rVV10": [-0.22, 0.09, 11.8, 12.0, 12.2], "optB88-vdW": [-0.1, 0.04, 12.4, 12.5, 12.6], "RPBE": [-0.2, 0.0, 13.0, 13.1, 13.1], "bonds_at_the_saddle": "Ru–C 2.26 Å", "log10_prefactor": 12.9}, {"step": "Ru(Me-amd)(CO)* → Ru(Me-amd)* + CO*", "rev-vdW-DF2": [-0.17, 0.15, 11.4, 11.6, 11.8], "r²SCAN+rVV10": [-0.23, 0.21, 10.7, 11.1, 11.4], "optB88-vdW": [-0.09, 0.1, 11.9, 12.1, 12.2], "RPBE": [0.1, 0.1, 11.6, 11.8, 12.0], "bonds_at_the_saddle": "Ru–C 2.36 Å", "log10_prefactor": 12.9}, {"step": "Ru(Me-amd)* → Ru* + Me-amd*", "note": "Its lowest proposed path had no saddle. Any further barrier is the height of a pose on that path over the lowest one.", "rev-vdW-DF2": [-0.16, 0.25, 11.0, 11.6, 12.0], "r²SCAN+rVV10": [-0.18, 0.3, 10.6, 11.2, 11.6], "optB88-vdW": [-0.17, 0.22, 11.4, 11.8, 12.2], "RPBE": [-0.17, 0.13, 12.4, 12.7, 12.9], "log10_prefactor": 13.8}, {"step": "Me-amd* → CH3NC(CH3)NCH2* + H*", "times": "2", "rev-vdW-DF2": [-0.16, 0.67, 7.3, 8.3, 9.0], "r²SCAN+rVV10": [0.7, 7.0, 8.1, 8.8], "optB88-vdW": [-0.1, 0.77, 6.3, 7.5, 8.3], "RPBE": [-0.09, 0.85, 5.5, 6.8, 7.7], "bonds_at_the_saddle": "C–H 1.54 Å", "log10_prefactor": 14.2}, {"step": "CH3NC(CH3)NCH2* → CH3NC(CH3)NCH2(g)", "times": "2", "rev-vdW-DF2": [3.74, 3.74, -20.5, -13.6, -8.9], "r²SCAN+rVV10": [4.12, 4.12, -24.5, -17.0, -11.7], "optB88-vdW": [3.71, 3.71, -20.1, -13.4, -8.6], "RPBE": [2.32, 2.32, -5.3, -1.1, 1.8], "log10_prefactor": 19.2}, {"step": "CO* → CO(g)", "times": "2", "rev-vdW-DF2": [2.17, 2.17, -6.0, -2.1, 0.7], "r²SCAN+rVV10": [2.4, 2.4, -8.5, -4.1, -1.1], "optB88-vdW": [2.03, 2.03, -4.6, -0.9, 1.7], "RPBE": [1.42, 1.42, 2.0, 4.5, 6.3], "log10_prefactor": 17.0}, {"step": "2 H* → H2*, with no saddle by assumption", "note": "Many starts of H2* fell apart as they relaxed on the learned potential PET-MAD, so the simulation lets it split and rejoin with no saddle, beside any path that has one. DFT didn't test that.", "reaction_energy_eV": {"rev-vdW-DF2": 0.68, "r²SCAN+rVV10": 0.75, "optB88-vdW": 0.67, "RPBE": 0.64}}, {"step": "H2* → H2(g)", "rev-vdW-DF2": [0.61, 0.61, 7.9, 9.0, 9.7], "r²SCAN+rVV10": [0.76, 0.76, 6.3, 7.6, 8.5], "optB88-vdW": [0.55, 0.55, 8.5, 9.5, 10.1], "RPBE": [0.41, 0.41, 10.0, 10.7, 11.1], "log10_prefactor": 14.3}, {"step": "Ru* → Ru(s)", "reaction_energy_eV": {"rev-vdW-DF2": -0.42, "r²SCAN+rVV10": -0.42, "optB88-vdW": -0.39, "RPBE": -0.36}}]}]}, "competing_reactions": {"fastest_steps_of_each_reactant_and_ligand": {"Ru(Me-amd)2(CO)2*": [{"step": "Ru(Me-amd)2(CO)2* → Ru(Me-amd)(CO)2* + Me-amd*", "values": "as above"}, {"step": "Ru(Me-amd)2(CO)2* → Ru(Me-amd)2(CO)* + CO*", "note": "Its top is the highest of several saddles.", "rev-vdW-DF2": [-1.06, 0.45, 8.1, 8.9, 9.5], "r²SCAN+rVV10": [-1.11, 0.54, 7.1, 8.1, 8.8], "optB88-vdW": [-1.07, 0.48, 7.8, 8.7, 9.3], "RPBE": [-1.18, 0.49, 7.6, 8.5, 9.2], "bonds_at_the_saddle": "Ru–C 3.23 Å", "log10_prefactor": 12.9}, {"step": "Ru(Me-amd)2(CO)2* → Ru(CH3NC(CH3)NCH2)(Me-amd)(CO)2* + H*", "note": "Its top is the highest of several saddles.", "rev-vdW-DF2": [-0.29, 0.73, 7.2, 8.3, 9.1], "r²SCAN+rVV10": [-0.34, 0.82, 6.3, 7.6, 8.5], "optB88-vdW": [-0.24, 0.87, 5.8, 7.1, 8.1], "RPBE": [-0.15, 0.93, 5.2, 6.6, 7.7], "bonds_at_the_saddle": "C–H 1.58 Å", "log10_prefactor": 14.8}, {"step": "Ru(Me-amd)2(CO)2* → Ru(Me-amd)2(CO)2(g)", "rev-vdW-DF2": [5.67, 5.67, -35.4, -24.9, -17.5], "r²SCAN+rVV10": [6.44, 6.44, -43.6, -31.6, -23.3], "optB88-vdW": [5.54, 5.54, -34.1, -23.8, -16.6], "RPBE": [1.88, 1.88, 4.9, 8.4, 10.8], "log10_prefactor": 25.0}], "O3*": [{"step": "O3* → O2* + O*, with no saddle by assumption", "note": "Many starts of O3* fell apart as they relaxed on the learned potential PET-MAD, so the simulation lets it split and rejoin with no saddle, beside any path that has one. DFT didn't test that.", "reaction_energy_eV": {"rev-vdW-DF2": -3.34, "r²SCAN+rVV10": -3.54, "optB88-vdW": -3.36, "RPBE": -3.2}}, {"step": "O3* → O2* + O*", "note": "Its lowest proposed path had no saddle. Any further barrier is the height of a pose on that path over the lowest one. In DFT further bonds parted beyond its top.", "rev-vdW-DF2": [-3.34, 10.1, 10.5, 10.7], "r²SCAN+rVV10": [-3.54, 10.0, 10.4, 10.7], "optB88-vdW": [-3.36, 0.18, 10.1, 10.5, 10.7], "RPBE": [-3.2, 0.33, 8.5, 9.2, 9.6], "log10_prefactor": 12.1}, {"step": "O3* → O3(g)", "rev-vdW-DF2": [4.0, 4.0, -26.2, -18.9, -13.8], "r²SCAN+rVV10": [4.37, 4.37, -30.1, -22.1, -16.5], "optB88-vdW": [4.08, 4.08, -27.0, -19.5, -14.3], "RPBE": [3.33, 3.33, -19.0, -13.0, -8.7], "log10_prefactor": 16.3}], "Me-amd*": [{"step": "Me-amd* → CH3NC(CH3)NCH2* + H*", "values": "as above"}, {"step": "Me-amd* + O* → CH3NC(CH3)NCH2* + OH*", "rev-vdW-DF2": [0.23, 1.62, -3.4, -0.7, 1.3], "r²SCAN+rVV10": [0.24, 1.64, -3.6, -0.8, 1.1], "optB88-vdW": [0.27, 1.71, -4.4, -1.5, 0.5], "RPBE": [0.25, 1.95, -6.9, -3.6, -1.2], "bonds_at_the_saddle": "C–H 1.51 Å, H–O 1.15 Å", "log10_prefactor": 13.6}], "CO*": [{"step": "CO* → C* + O*", "rev-vdW-DF2": [-0.33, 0.89, 3.5, 5.1, 6.2], "r²SCAN+rVV10": [-0.4, 0.94, 3.0, 4.7, 5.9], "optB88-vdW": [-0.28, 0.9, 3.3, 5.0, 6.1], "RPBE": [-0.35, 0.93, 3.1, 4.8, 6.0], "bonds_at_the_saddle": "C–O 1.93 Å", "log10_prefactor": 13.0}, {"step": "CO* → CO(g)", "values": "as above"}]}, "the_precursor_alone": {"about": "One dose and purge of the precursor on the clean face at 400 °C, in rev-vdW-DF2's simulation.", "gases_given_off_less_taken_up_per_nm2": {"H2(g)": 35, "CO(g)": 20, "HCN(g)": 17, "CH3NC(CH3)NCH2(g)": 11, "Ru(Me-amd)2(CO)2(g)": -9.9, "N2(g)": 0.1, "CO2(g)": 0.014}, "left_on_each_nm2": {"C2*": 8.6}, "doubt": "For its gases to leave at 400 °C, the model's crowding has to weaken their binding: CH3NC(CH3)NCH2's by at least 1.1 eV. On a real face they may stay, or react in another way.", "one_of_its_routes": "Ru(Me-amd)2(CO)2(g) → Ru(s) + 2 CH3NC(CH3)NCH2(g) + 2 CO(g) + H2(g)", "steps": [{"step": "Ru(Me-amd)2(CO)2(g) → Ru(Me-amd)2(CO)2*", "values": "as above"}, {"step": "Ru(Me-amd)2(CO)2* → Ru(Me-amd)(CO)2* + Me-amd*", "values": "as above"}, {"step": "Ru(Me-amd)(CO)2* → Ru(Me-amd)(CO)* + CO*", "values": "as above"}, {"step": "Ru(Me-amd)(CO)* → Ru(Me-amd)* + CO*", "values": "as above"}, {"step": "Ru(Me-amd)* → Ru* + Me-amd*", "values": "as above"}, {"step": "Me-amd* → CH3NC(CH3)NCH2* + H*", "times": "2", "values": "as above"}, {"step": "CH3NC(CH3)NCH2* → CH3NC(CH3)NCH2(g)", "times": "2", "values": "as above"}, {"step": "CO* → CO(g)", "times": "2", "values": "as above"}, {"step": "2 H* → H2*, with no saddle by assumption", "values": "as above"}, {"step": "H2* → H2(g)", "values": "as above"}, {"step": "Ru* → Ru(s)", "values": "as above"}]}, "by_thermodynamics": {"about": "Each reactant's most favourable overall reaction by itself or with the film, whatever its rate, among the calculated solids and this network's gases, by rev-vdW-DF2's free energy at 300 °C.", "Ru(Me-amd)2(CO)2": {"reaction": "Ru(Me-amd)2(CO)2(g) → Ru(s) + 9/2 C(s) + CO2(g) + 2 N2(g) + 9/2 CH4(g)", "electronic energy, and free energy at 200, 300 and 400 °C with each gas at 1 bar, in eV": {"rev-vdW-DF2": [-3.36, -7.7, -8.5, -9.28], "r²SCAN+rVV10": [-3.4, -7.74, -8.54, -9.33], "optB88-vdW": [-3.38, -7.72, -8.52, -9.3], "RPBE": [-4.24, -8.58, -9.38, -10.17]}, "agreement": "The functionals agree on the sign at 300 °C, where they differ by up to 0.88 eV, or 10% of its mean size."}, "O3": {"reaction": "3/2 Ru(s) + O3(g) → 3/2 RuO2(s)", "electronic energy, and free energy at 200, 300 and 400 °C with each gas at 1 bar, in eV": {"rev-vdW-DF2": [-6.59, -5.51, -5.3, -5.09], "r²SCAN+rVV10": [-7.4, -6.32, -6.11, -5.9], "optB88-vdW": [-7.05, -5.96, -5.75, -5.54], "RPBE": [-5.23, -4.15, -3.94, -3.73]}, "agreement": "The functionals agree on the sign at 300 °C, where they differ by up to 2.17 eV, or 41% of its mean size."}}, "decomposition_in_the_gas": {"method": "Single points in Gaussian bases in our DFT code, on PBE0-D3(BJ) structures, for the single steps that a search with the learned potential OrbMol-v2 found likeliest. Saddles have transition-state theory's rates, and bonds that break without one a ceiling, from rejoining at every collision. The rates are for 10 Pa of the vapour in 100 Pa of N2, and are forward ones alone, so less is lost where the products rejoin. Surfaces, chains and routes of several steps aren't counted, and can be far faster. Against 5 measured rates of silanes' and aluminium alkyls' eliminations at high pressure, the rates were off by a mean factor of 18.1 in ωB97M-V, 19.8 in PBE0-D3(BJ) and 86.0 in r²SCAN-D4. As free-energy barriers, in ωB97M-V, 8 differences between them of over 0.2 eV (0.68 on average) were 29% off, and 100% had the right sign. So ωB97M-V missed our pass mark (tenfold, with differences under 50% off and 85% right in sign). No transition metal's rate was checked, nor the slowing at low pressure. These rates aren't in the simulation.", "Ru(Me-amd)2(CO)2": {"fastest_at_400_°C": "Ru(Me-amd)2(CO)2 → Ru(Me-amd)2(CO) + CO", "log10 of a ceiling on the calculated channels' forward rate per second at 200, 300 and 400 °C": {"ωB97M-V": [0.5, 3.6, 5.7], "PBE0-D3(BJ)": [-1.7, 1.6, 4.0], "r²SCAN-D4": [-1.7, 2.1, 3.8], "ωB97M(2)": [-1.5, 2.0, 4.4], "CCSD(T)": [-0.5, 2.7, 5.0]}}, "O3": {"fastest_at_400_°C": "O3 → O2 + O", "log10 of a ceiling on the calculated channels' forward rate per second at 200, 300 and 400 °C": {"ωB97M-V": [0.5, 1.8, 2.7], "PBE0-D3(BJ)": [0.5, 1.8, 2.7], "r²SCAN-D4": [-1.4, 0.2, 1.4], "ωB97M(2)": [0.3, 1.6, 2.5], "CCSD(T)": [-1.6, 0.1, 1.3]}}}}, "simulated_growth": {"about": "Simulated every 25 °C. Growth is the metal's atoms a nm² in the last cycle, and counts from 0.15. It's unlimited, as in chemical vapour deposition, if it's over 30 or if a dose of the precursor by itself still deposits over a quarter as much after 200 to 1,900 s of it, on the shared steps, which lack any traps or routes that this cycle's add. That deposit may then still be changing, by tenfold or more. What one reactant deposits otherwise is named at about that share, and etching is a net loss of the metal. Such rates assume an endless supply of gas. Self-limited growth needn't be saturated, since the cycle may clear the residues that stop a reactant by itself. A window is where growth is self-limited, the metal's share of the deposit is within 9 at.% of the film's, the precursor doesn't go on depositing with its residues, and no foreign solid is named. One is named only if it's favoured at the end of every dose (in unlimited growth, of the precursor's), among the elements and the incomplete set of compounds, nearly all binary, that were calculated. The face also has to hold over one atom a nm² of each of its foreign elements, even if only in whole ligands, so a solid may be favoured within a window too. Of several, the one that gains most for each of its atoms is named, though another may be more stable. Where the cycles swing, and no solid passes that test in all of them, one that passes it in over half of them is named. Wherever growth passed those tests as self-limited, up to five cycles were also run with the precursor's dose 100 times as long, and likewise with that of any co-reactant with Al or Zn. The precursor's part of a deposit is its metal, and that co-reactant's is all the rest. Unless that part was then under 4.5 atoms a nm², or under 7.5 times the usual growth, whole runs followed with the dose 10 and 100 times as long, and one that swings gives its mean. A rise from one length to the next is steep if each usual dose's length adds over 0.15 atoms a nm², and over a quarter of the usual growth. Growth doesn't count as self-limited where that part passes 45 atoms a nm² (80 for the precursor on a metal, with a co-reactant of Si or B, or with one of Al or Zn where the precursor alone deposits under 0.15) with or after a steep rise, even if it then levels off. Where the hundredfold dose gave under 45, but over 13.5 and over 22.5 times the usual growth, a dose 1,000 times as long was run too, which counts only if its own rise is steep. All those runs start from the clean face, which a longer dose can poison sooner, so a rise can be missed. The amounts are given up to 400 °C, and not for the further runs. All four functionals put every checked deposition from a halide, a carbonyl or RuO4 too far uphill, by about half of its enthalpy's mean size, so a lack of growth, or etching, may be false even where they agree.", "doubt": "In the model all sites are alike, and each fragment and top has the best place that was found, so on this face every site can act as the step's edge, and the terraces have no paths of their own. As the precursor lands, a ligand already lets go of much of its hold on the metal, so its binding includes that, and its first barriers aren't those of the whole molecule. Whether a search finds such a form is partly chance, and can make similar precursors' binding differ by over 2 eV. The precursor's carbon has no sink in the model's main runs, so any that stays shuts the face, and limits the growth by assumption. A lack of deposition by the precursor alone, or a window's upper end, is therefore no sign that it's stable. In the other limit, if its carbon can also become graphite with no barrier, which may be too easy, the precursor alone first goes on depositing at 125 °C in rev-vdW-DF2. Only bare C atoms and chains become graphite, so any other fragments can jam the face, and delay that by over 100 K. RuO2 or RuO3 leaves as fast as its vapour pressure in the model allows at 550 to 650 °C in rev-vdW-DF2; 600 to 650 °C in r²SCAN+rVV10; 525 to 650 °C in optB88-vdW; 400 to 600 °C in RPBE. That rate is an upper bound, and the pressure can be several powers of ten off, so any etching, onset or end of growth there is unsure. Growth counts as self-limited at 125 and 250 to 525 °C in optB88-vdW, though it's unlimited at a lower temperature. Only thresholds tell the two apart, so it may still rise in step with the dose. At 125 °C in optB88-vdW the cycles don't settle, but swing, and their mean is given. Such swings need the model's uniform layer, and may not be real. Up to 400 °C the film is etched as RuO4 in only some functionals (300 to 400 °C in RPBE), so that may be their error. Near or below the simulated amounts of O*, DFT's layers rebuild the face or react, so their saturation is unsure, and a real face may go on reacting. Whether rev-vdW-DF2 has a window rests on which adsorbates are assumed to crowd each other.", "rev-vdW-DF2": {"outcomes": {"50 to 200 °C": "no growth of Ru, with solid RuO2 favoured", "225 to 500 °C": "self-limited growth", "525 to 650 °C": "etching"}, "°C": [100, 150, 200, 250, 300, 350, 400], "Ru in a cycle": [0, 0, 0, 16, 16, 16, 13], "Ru from the precursor alone, with no sink for its carbon": [0.029, 0.012, 0.0051, 0.007, 0.012, 0.015, 0.028], "Ru from the precursor alone, if its residues can form solids, and its carbon graphite, with no barrier": [0.067, 5.2, 15, 44, 110, 280, 640], "earlier_cycles_that_did_grow_where_the_last_doesn't,_if_ten_or_more": {"200 °C": 10}, "C left in broken ligands by its first dose": [10, 11, 12, 16, 17, 17, 17], "at_200_°C_where_the_cycles_give_no_growth": {"left_on_each_nm2": {"O*": 17, "CN*": 5.5, "RuO(Me-amd)*": 0.53}, "most_limiting_step": "The face is still slowly filling with O, of which the doses remove less than they bring."}}, "r²SCAN+rVV10": {"outcomes": {"50 to 200 °C": "no growth of Ru, with solid RuO2 favoured", "225 to 525 °C": "self-limited growth", "550 to 650 °C": "etching"}, "°C": [100, 150, 200, 250, 300, 350, 400], "Ru in a cycle": [0, 0, 0, 15, 11, 9.5, 9.5], "Ru from the precursor alone, with no sink for its carbon": [0, 0.027, 0.0097, 0, 0, 0, 0], "Ru from the precursor alone, if its residues can form solids, and its carbon graphite, with no barrier": [0, 0.17, 13, 38, 130, 350, 860], "C left in broken ligands by its first dose": [10, 11, 12, 17, 18, 18, 18], "at_200_°C_where_the_cycles_give_no_growth": {"left_on_each_nm2": {"O*": 17, "CN*": 6.2, "RuO(Me-amd)*": 0.39}, "most_limiting_step": "Ru(Me-amd)(CO)* → Ru(CO)* + Me-amd*, in the dose and purge of Ru(Me-amd)2(CO)2. Its barrier on the bare face is 0.53 eV. Made ten times faster both ways, it raises the growth a few cycles later from 7.4e-05 to 0.00017, the most of 1 tried that pile up no residue. Over the last 20 of 200 more cycles the mean growth is 0.0046 with that haste, and 4.4e-05 without."}}, "optB88-vdW": {"outcomes": {"50 to 75 °C": "no growth of Ru, with solid RuO2 favoured", "100 °C": "unlimited growth, with solid C favoured", "125 °C": "self-limited growth, with solid RuO2 favoured", "150 to 225 °C": "unlimited growth, with solid C favoured", "250 to 525 °C": "self-limited growth", "550 to 650 °C": "etching"}, "°C": [100, 150, 200, 250, 300, 350, 400], "Ru in a cycle": [40, 54, 56, 27, 26, 24, 20], "Ru from the precursor alone, with no sink for its carbon": [0, 0, 0.017, 0.017, 0.023, 0.023, 0.029], "Ru from the precursor alone, if its residues can form solids, and its carbon graphite, with no barrier": [0, 0, 110, 700, 3100, 8400, 18000], "where_the_layer_swings_from_cycle_to_cycle_so_that_the_last_ones'_mean_is_given": "125 °C", "C left in broken ligands by its first dose": [10, 14, 17, 18, 18, 17, 17], "at_75_°C_where_the_cycles_give_no_growth": {"left_on_each_nm2": {"O*": 18, "RuO(Me-amd)*": 1.5, "CHCNC*": 0.78, "CN*": 0.7}, "most_limiting_step": "Ru(Me-amd)(CO)* → Ru(CO)* + Me-amd*, in the dose and purge of Ru(Me-amd)2(CO)2. Its barrier on the bare face is 0.57 eV. Made ten times faster both ways, it raises the growth a few cycles later from 0.00034 to 0.01, the most of 1 tried that pile up no residue. Over the last 20 of 200 more cycles the mean growth is 0.0018 with that haste, and 0.00028 without."}}, "RPBE": {"outcomes": {"50 to 175 °C": "no growth of Ru, with solid RuO2 favoured", "200 to 225 °C": "growth; the deposit rises steeply with a longer dose of Ru(Me-amd)2(CO)2, to several layers", "250 to 275 °C": "unlimited growth", "300 to 650 °C": "etching"}, "°C": [100, 150, 200, 250, 300, 350, 400], "Ru in a cycle": [0, -0.013, 9.9, 57, -110, -2800, -22000], "Ru from the precursor alone, with no sink for its carbon": [0.059, 0.75, 1.9, 1.9, 0.2, 0.12, 0.086], "Ru from the precursor alone, if its residues can form solids, and its carbon graphite, with no barrier": [0.06, 1.4, 5.0, 21, 9.0, 0.61, 0.086], "atoms a nm² in a cycle with longer doses of Ru(Me-amd)2(CO)2": {"200 °C": {"times as long": [1, 10, 100], "Ru": [9.9, 60, 400]}, "225 °C": {"times as long": [1, 10, 100], "Ru": [30, 140, 790]}}, "still_changing_in_the_last_cycle": "100 and 200 °C", "C left in broken ligands by its first dose": [12, 11, 3.8, 3.9, 4.1, 4.6, 6.7], "at_175_°C_where_the_cycles_give_no_growth": {"left_on_each_nm2": {"O*": 13, "CN*": 2.2, "RuO(Me-amd)*": 0.5, "NO*": 0.14}, "most_limiting_step": "RuO* + O* → RuO2*, in the dose and purge of Ru(Me-amd)2(CO)2. Its barrier on the bare face is 1.02 eV. Made ten times faster both ways, it raises the growth a few cycles later from -0.1 to 1.1, the most of 17 tried that pile up no residue. Over the last 20 of 200 more cycles the mean growth is 0.17 with that haste, and -0.1 without."}}, "rev-vdW-DF2, if every adsorbate crowds every other": {"50 to 400 °C": "no growth of Ru, with solid RuO2 favoured", "425 to 450 °C": "etching, with solid RuO2 favoured", "475 to 650 °C": "etching"}}, "one_simulated_cycle": {"about": "Cycle 4 of rev-vdW-DF2's simulation at 325 °C, on each nm². Only the largest amounts are given.", "doses": [{"dose": "Ru(Me-amd)2(CO)2", "gases_given_off_less_taken_up": {"H2(g)": 45, "CO(g)": 33, "CH3NC(CH3)NCH2(g)": 21, "HCN(g)": 21, "Ru(Me-amd)2(CO)2(g)": -16, "CO2(g)": 3.9, "H2O(g)": 2.4}, "left_after_its_purge": {"C2*": 8.1, "O*": 3.7, "RuO*": 0.062}}, {"dose": "O3", "gases_given_off_less_taken_up": {"O2(g)": 23000000, "O3(g)": -16000000, "CO2(g)": 16}, "left_after_its_purge": {"O*": 15}}]}, "simulated_window_up_to_400_°C": {"rev-vdW-DF2": "225 to 400 °C", "r²SCAN+rVV10": "225 to 400 °C", "optB88-vdW": "250 to 400 °C", "RPBE": "none", "agreement": "The functionals disagree on whether there is one.", "rev-vdW-DF2, if every adsorbate crowds every other": "none", "what the precursor's own deposition leaves of each window if its carbon can also become graphite with no barrier": {"rev-vdW-DF2": "none", "r²SCAN+rVV10": "none", "optB88-vdW": "none"}, "caveat": "Within rev-vdW-DF2's window, a long dose of the precursor by itself favours solid C. It might go on decomposing on that solid, which the model can't show, so a real window may end far lower.", "solids_within_a_cycle": "At 325 °C rev-vdW-DF2 favours solid RuO2 after O3, by 0.66 eV an atom. The model keeps such atoms on top, for another dose to remove, so a real film may be less pure, or that solid.", "self-limited growth, without the window's other conditions": {"rev-vdW-DF2": "225 to 400 °C", "r²SCAN+rVV10": "225 to 400 °C", "optB88-vdW": "125 and 250 to 400 °C", "RPBE": "none"}}}